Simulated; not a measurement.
{"property": "adsorption energy", "adsorbate": "H2O2", "adsorbate_name": "hydrogen peroxide", "adsorbate_formula": "H2O2", "surface": "a free monolayer of WSe₂", "series": ["Adsorption of oxidants on a free monolayer of WSe₂, changing the oxidant", "Adsorption of H2O2 on layered materials, changing the material"], "definition": "The energy of the slab with one adsorbate, less those of the relaxed clean slab and the free adsorbate, so that a negative one means binding. It has no zero-point, thermal or spin–orbit term.", "method": "Plane-wave PAW DFT, with a dipole correction and Gaussian smearing of 0.01 eV, extrapolated to none. r²SCAN+rVV10 relaxed the slabs at a cutoff of 570 eV with a shifted 2×2 mesh. rev-vdW-DF2, RPBE-D3, HSE06-D3 and ωB97M-V are self-consistent single points on those structures, at 510 eV (570 for ωB97M-V). D3 is the dftd3 library's, with zero damping for RPBE and Becke–Johnson damping for HSE06. The free adsorbate is in a box, at Γ. The DFT code's cutoffs are the middle of a smooth edge, and its single points have its search for lower electronic states. The slab's runs have no spin, and that with the adsorbate was tested for a magnetic state.", "slab": "The sheet has the bulk crystal's lattice, and one atom is held so that it can't drift. Its cell has 32 Se and 16 W, and one adsorbate on one side, which is 0.66 per nm².", "search": "The learned potential PET-MAD with D3 proposed poses from 80 starts and 48 further moves. DFT took a few steps in 10 trials, and went on to relax 4. The search was for the whole molecule, and didn't look for its reactions, whose products may lie much lower. Starts were put in contact, so a barrier may lie between the gas and a structure here.", "known_errors": "Against 9 measured energies of hydrocarbons, N₂ and CO on graphite or graphene, r²SCAN+rVV10 passed our check. It missed them by 0.01 eV on average (3% of their mean), and changes between like cases by 0.02 eV (7%). The other methods' errors in the energies were 6% in rev-vdW-DF2 and 6% in RPBE-D3. No other layered crystal was checked, so this case counts as unchecked. In 76 adsorptions of molecules on silicon and, less often, its oxide and nitride, mostly weak ones, the mean differences from our values corrected to CCSD(T) were 8% (0.05 eV) for r²SCAN+rVV10, 10% for rev-vdW-DF2, 12% for ωB97M-V, 15% for RPBE-D3 and 17% for HSE06-D3. In 70 random cases, two searches that were at least as thorough as this one differed by over 0.05 eV in five (by up to 1.2 eV, or about 50%), and in a sixth only one of them found a minimum with the molecule whole. So a lower structure is missed in a few per cent or more. In 25 cases, 1.3 to 2 times the area moved the energy by 0.02 eV on average (1%), and 0.19 at most. In 27 cases on nine crystalline faces, a slab half as thick again moved it by 0.01 eV on average (1%) and 0.08 at most, but on rutile TiO₂(110) the thickness moved it by up to 0.3 eV (12%).", "adsorption_energy_eV": {"r²SCAN+rVV10": -0.23, "rev-vdW-DF2": -0.19, "RPBE-D3": -0.22, "HSE06-D3": -0.25, "ωB97M-V": -0.22}, "agreement": "The 5 functionals agree on the sign. They span 0.06 eV, or 26% of r²SCAN+rVV10's value.", "in_r²SCAN+rVV10": {"geometry": {"about": "A bond here is a distance within 0.4 Å of the sum of two covalent radii, or 0.3 Å with H.", "binding": "No atom of it is within bonding distance of the surface. It donates 2 hydrogen bonds.", "hydrogen_bonds_ang": [{"adsorbate O–H···Se": 2.68}, {"adsorbate O–H···Se": 2.72}], "height_of_its_lowest_O_over_the_outermost_Se_ang": 2.97, "its_most_changed_bonds_free_and_adsorbed_ang": {"O–H": [[0.965, 0.969], [0.966, 0.97]], "O–O": [[1.451, 1.449]]}, "largest_move_in_the_slab_but_for_H_ang": {"Se": 0.01}, "shortest_distance_to_its_periodic_images_ang": 10.93}, "parts_of_the_energy_eV": {"straining_the_slab": 0.0, "straining_the_adsorbate": 0.01, "joining_the_two_in_those_shapes": -0.24}, "rVV10's_term_within_the_whole_eV": -0.12, "bader_charges_e": {"net_on_the_adsorbate's_atoms": -0.03, "at_its_closest_bonds_before_and_after": {"adsorbate H (which had bonds to 1 O)": [0.57, 0.56], "surface Se (which had bonds to 3 W)": [-0.59, -0.6]}}, "dipole_of_the_free_adsorbate_debye": 1.75, "shift_of_the_vacuum_level_on_adsorption_eV": 0.43, "vibrations": {"about": "Harmonic and unscaled. The slab is fixed. Modes against the surface are rough, and those under 100 cm⁻¹ aren't listed.", "free_per_cm": [3758, 3757, 1439, 1333, 942, 377], "adsorbed_per_cm": [3680, 3670, 1431, 1333, 938, 399, 142, 100], "change_of_zero_point_energy_on_adsorption_eV": 0.02}, "other_relaxed_structures": [{"binding": "No atom of it is within bonding distance of the surface. It donates 1 hydrogen bond.", "energy_from_the_same_zero_eV": -0.23}], "structure": {"about": "In Å, from the slab's nearest atom, with z along the outward normal.", "cell_ang": [[13.2, 0.0, 0.0], [-6.6, 11.431, 0.0], [0.0, 0.0, 20.0]], "adsorbate": ["O 1.50 -1.10 2.97", "O 0.20 -1.73 2.99", "H 2.00 -1.75 2.45", "H -0.29 -1.13 2.41"], "nearest_atoms_of_the_slab": ["Se 0.00 0.00 0.00", "Se 1.66 -2.87 0.00", "Se -1.65 -2.86 0.01", "Se 3.30 0.00 0.01", "Se 4.95 -2.86 0.00", "Se -3.30 -0.01 0.01", "W 0.00 -1.91 -1.66", "W 3.30 -1.91 -1.66", "W -1.65 0.95 -1.66", "Se 3.30 -5.72 0.01"]}}, "orbital_levels_from_the_vacuum_eV": {"about": "A thin slab's edges differ from a thick crystal's, and may be those of either face. An empty level within 1.2 eV of the vacuum is left out.", "r²SCAN+rVV10": {"clean_slab_over_the_whole_zone": {"highest_filled": -5.35, "lowest_empty": -3.65}, "free_adsorbate": {"highest_filled": -6.84}, "clean_slab_on_the_mesh": {"highest_filled": -5.4, "lowest_empty": -3.58}, "with_the_adsorbate_on_the_mesh": {"highest_filled": -5.83, "lowest_empty": -4.0, "shares_of_those_on_the_adsorbate": [0.0, 0.0]}}, "HSE06": {"clean_slab_over_the_whole_zone": {"highest_filled": -5.48, "lowest_empty": -3.44}, "free_adsorbate": {"highest_filled": -7.98}, "clean_slab_on_the_mesh": {"highest_filled": -5.54, "lowest_empty": -3.36}, "with_the_adsorbate_on_the_mesh": {"highest_filled": -5.98, "lowest_empty": -3.8, "shares_of_those_on_the_adsorbate": [0.0, 0.0]}}}, "runs_below": "They are those on the slab with its adsorbate, and any that ran out of memory. The references' had like inputs, and are left out with their warnings. The first steps were stopped after six on purpose, which the DFT code can call a failure.", "run_times": ["search for poses with the learned potential PET-MAD-S 1.6.0 and D3 (52 atoms): 720 s on 16 vCPUs (AMD EPYC).", "r²SCAN+rVV10 first steps from several poses in the DFT code, 3 runs (52 atoms): 498 to 766 s each on 8 vCPUs (AMD EPYC, Intel Xeon).", "r²SCAN+rVV10 relaxation, 4 runs (52 atoms): 46 to 248 s each on 8 vCPUs (AMD EPYC).", "r²SCAN+rVV10 forces at displaced structures, for vibrations, in the DFT code (52 atoms): 2,113 s on 8 vCPUs (Intel Xeon).", "r²SCAN+rVV10 single point, 2 runs (52 atoms): 472 to 620 s each on 8 vCPUs (AMD EPYC).", "rev-vdW-DF2 and RPBE single points (52 atoms): 60 s on 8 vCPUs (AMD EPYC).", "HSE06 single point (52 atoms): 1,008 s on 8 vCPUs (AMD EPYC).", "run in the DFT code that needed more memory: 1,156 s on 8 vCPUs (AMD EPYC).", "ωB97M-V single point (52 atoms): 4,855 s on 16 vCPUs (Intel Xeon)."]}